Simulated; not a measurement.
{"formula": "Na2TiV2S6", "space_group": "C2/m", "property": "magnetic ground state among collinear orders", "method": {"name": "r²SCAN", "program": "dft", "known_error": "On metals of V to Ni other than oxides and halides in our tests, it told rightly whether a magnet has a net moment or is an antiferromagnet in 82 of 96, made strong magnets' net moments 14% too large on average, and gave moments to 13 of 22 that have no magnetic order. Its competing phases and elements may have used any of our builds. Put on one zero, their energies agreed within 0.13 meV per atom in nine of ten, but about one magnetic run in fifty ended in another state."}, "notes": ["The moments are spins alone, and a site's is that within a sphere whose radius is about 0.4 of its atom's shortest bond.", "A label such as S1 counts that element's sites, in the structure's order.", "The polarisation is averaged over about 0.1 eV.", "r²SCAN can give a metal moments that are too large, or that the real one lacks, and can choose the wrong order."], "caution": "Some of these results are doubtful; see the notes after them.", "values": {"magnetic_order": "ferromagnetic", "kind_of_order_is_decided_in_this_method": false, "net_moment_μB_per_formula_unit": 4.0, "magnetisation_T": 0.22, "site_moments_μB": {"Ti": 0.21, "V": 1.67, "S1": -0.08, "S2": -0.04}, "spin_polarisation_at_fermi_level_percent": 100, "whole_band_gap_of_the_insulating_spin_eV": 1.09, "list_of_orders": [{"order": "parallel spins", "energy_meV_per_magnetic_atom": 0}, {"order": "spins opposed in none of the V–V pairs at 3.18 Å, none at 3.63 Å and all at 7.01 Å", "energy_meV_per_magnetic_atom": 0.3}, {"order": "spins opposed in none of the V–V pairs at 3.18 Å, all at 3.63 Å and none at 7.01 Å", "energy_meV_per_magnetic_atom": 16.4}, {"order": "spins opposed in none of the V–V pairs at 3.18 Å, all at 3.63 Å and all at 7.01 Å", "energy_meV_per_magnetic_atom": 16.9}, {"order": "spins opposed in all of the V–V pairs at 3.18 Å, none at 3.63 Å and all at 7.01 Å", "energy_meV_per_magnetic_atom": 110}]}, "structure": {"cell": {"a": 6.063, "b": 10.361, "c": 7.011, "beta": 105.73}, "sites": [["Na", "4g", 0, 0.1728, 0], ["Ti", "2c", 0, 0, 0.5], ["V", "4h", 0, 0.3464, 0.5], ["S", "4i", 0.2675, 0, 0.2868], ["S", "8j", 0.227, 0.1685, 0.7002]], "relaxed_in": "r²SCAN", "starting_structure": "a calculated one from the Alexandria database"}, "ground_state": {"method": "r²SCAN", "program": "dft", "energy_above_hull_meV_per_atom": 0}, "notes_on_the_results": {"notes": ["By their coarse meshes of k-points, the list's energies can be several meV off.", "The magnetic order is undecided, since the lowest states are too close to rank with confidence. One of them has opposed spins and no net moment, and the values are for another.", "This is the lowest state found from 14 collinear starts. The list's distances and energies, per V, are from rougher runs with fewer k-points, on the structure relaxed from parallel spins. With the full k-points, and relaxed only where that promised a gain, the best other state lies 0.4 meV per V higher. The list leaves out further states, from +22 up.", "It is a half-metal, with its gap in the minority spin.", "The ground state's bands, in r²SCAN, touch or overlap only slightly, and that functional can close a real gap."]}}